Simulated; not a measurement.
{"formula": "K2SrNb6Cl18", "space_group": "R-3", "property": "band gap", "method": {"name": "HSE06, without phonons or spin–orbit coupling, but for the values that name the coupling", "program": "dft", "known_error": "We have no test on such crystals, and in our tests on other compounds of early transition metals HSE06 was usually wider than the measured gap, mostly an edge of absorption, by 0.4 to 1.0 eV."}, "notes": ["Coordinates of k are in the reciprocal axes of the conventional cell."], "structure": {"cell": {"a": 9.397, "c": 26.126}, "sites": [["K", "6c", 0, 0, 0.2777], ["Sr", "3a", 0, 0, 0], ["Nb", "18f", 0.029, 0.1924, 0.5455], ["Cl", "18f", 0.0341, 0.2255, 0.3917], ["Cl", "18f", 0.0425, 0.2758, 0.937], ["Cl", "18f", 0.0727, 0.248, 0.1667]], "relaxed_in": "r²SCAN", "starting_structure": "a measured one from the Crystallography Open Database"}, "values": {"band_gap_eV": 1.56, "gap_type": "direct", "valence_top_at": "zone-boundary point k = (0, 0, 1.5)", "conduction_bottom_at": "zone-boundary point k = (0, 0, 1.5)", "least_direct_gap_eV": 1.56, "band_gap_with_spin_orbit_eV": 1.55}, "ground_state": {"method": "r²SCAN", "program": "dft", "energy_above_hull_meV_per_atom": 0, "band_gap_eV": 1.19, "magnetic_order": "none"}, "notes_on_the_results": {"notes": ["The gap with spin–orbit coupling is HSE06's, less the 0.01 eV that the coupling takes from the gap in r²SCAN on this structure."]}, "run_times": {"this_property": ["HSE06 single point with band energies (27 atoms, 25 k-points, bands at 4 k-points): 60 s on 16 vCPUs (AMD EPYC).", "r²SCAN+SOC single point with band energies (27 atoms, 16 k-points, with a search for the band edges over many further k-points): 23 s on 16 vCPUs (AMD EPYC).", "Together these used 22 vCPU-minutes.", "Of these, the runs added for a study of the band edges with spin–orbit coupling (methods run: r²SCAN+SOC) used 6.1 vCPU-minutes.", "A calculation may also rest on runs that weren't added for it."]}}